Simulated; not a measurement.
{"formula": "Y3Si4", "space_group": "Cmcm", "property": "surface energy and work function", "of": {"face": "(0 1 0)", "terminations": ["2 Si, with Y at 0.25 Å beneath it as cut", "Y, with 2 Si at 0.87 Å beneath it as cut"]}, "method": {"name": "r²SCAN on a slab", "program": "dft", "known_error": "In our r²SCAN tests, work functions were 0.2 eV too low on average and up to 0.7 (37 faces of 16 crystals), and five elements' mean surface energies within 21% of measurement; compounds' are untested."}, "notes": ["The surface stress is rough: in our test on one face of a metal, it went from 0.8 to 1.9 N/m with the mesh and the thickness.", "The cut breaks 21.9 Y–Si (2.95 to 3.43 Å), 14.6 Y–Y (3.60 Å) and 7.3 Si–Si (2.72 Å) bonds per nm², for the two new faces together.", "The slab's two sides differ, so its energy and stress are their means, and any pair of numbers is in the order of the terminations.", "The slab is bare and stoichiometric. A learned potential (PET-OMat) chose its cut and starting positions, from which r²SCAN relaxed it, with its middle held. A reconstruction may have been missed, and no other thickness was tried."], "values": {"mean_surface_energy_J_per_m2": 1.05, "work_function_eV": [3.52, 2.61], "mean_tensile_surface_stress_averaged_over_directions_N_per_m": 0.7, "outer_atoms_move_out_from_slab_middle_A": [{"Si": -0.38}, {"Y": -0.08}]}, "structure": {"cell": {"a": 3.995, "b": 10.528, "c": 13.698}, "sites": [["Y", "4c", 0, 0.024, 0.25], ["Y", "8f", 0, 0.3184, 0.0983], ["Si", "4a", 0, 0, 0], ["Si", "4c", 0, 0.7443, 0.25], ["Si", "8f", 0, 0.3938, 0.6068]], "relaxed_in": "r²SCAN", "starting_structure": "a calculated one, made by putting other elements into a structure from the Materials Project or the Crystallography Open Database and relaxing it with the learned potential PET-OMat", "slab": {"atoms": 28, "thickness_A": 10.5, "surface_cell": {"a": 4.0, "b": 13.7, "gamma": 90.0}}}, "ground_state": {"method": "r²SCAN", "program": "dft", "energy_above_hull_meV_per_atom": 43, "magnetic_order": "none"}, "notes_on_the_results": {"notes": ["Another cut of this face gives 0.98 J/m²."]}, "run_times": {"this_property": ["The learned potential PET-OMat, first guess at the structure, which DFT may not use (14 atoms): 7 s on 4 vCPUs (Intel Xeon).", "The learned potential PET-OMat, screening and relaxations of candidate slabs, 3 runs (at most 112 atoms): from 34 s (1 face) to 9.0 min (14 faces) on 16 vCPUs, summing to 10 min.", "r²SCAN relaxation in a fixed cell, 2 runs (cell with vacuum): 17 s (14 atoms, 100 k-points, 5 steps) and 29 s (28 atoms, 35 k-points, 7 steps) on 16 vCPUs (AMD EPYC).", "r²SCAN single point, 4 runs: from 56 s (14 atoms, 196 k-points, cell with vacuum) to 2.3 min (28 atoms, 364 k-points) on 4 vCPUs, summing to 5.9 min.", "r²SCAN single point (28 atoms, 70 k-points, cell with vacuum): 20 s on 16 vCPUs (AMD EPYC).", "r²SCAN relaxation in a fixed cell, 3 runs (cell with vacuum): from 29 s (28 atoms, 30 k-points, 5 steps) to 60 s (84 atoms, 12 k-points, 6 steps) on 16 vCPUs (AMD EPYC), summing to 2.1 min.", "r²SCAN single point, 5 runs: from 23 s (14 atoms, 728 k-points) to 54 s (84 atoms, 24 k-points, cell with vacuum) on 16 vCPUs, summing to 3.1 min.", "Together these used 4.9 vCPU-hours.", "These runs were for 5 cuts of its faces together."]}}